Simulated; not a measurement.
{"defect": "interstitial H", "place": "3.9 Å inside the electrode from interface 2", "stack": "monoclinic HfO₂(010) between TiN(001) electrodes with 7.5 more O per nm²", "series": ["Interstitial H, in a stack of monoclinic HfO₂(010) between TiN(001) electrodes with 7.5 more O per nm², by its depth", "Interstitial H inside the electrode, for monoclinic HfO₂ between electrodes, by the electrode"], "model": "The clean cell has 304 atoms and an area of 107 Å², with sides of 10.6 and 10.7 Å. It repeats the electrode and the oxide with no vacuum, so it's a shorted capacitor with two interfaces, whose outer planes of metal are 21.9 Å apart. The electrode is 5 atomic planes of rock-salt TiN(001). It's strained by +2.5% and −3.0% in the plane, to fit the oxide, which has r²SCAN's lattice. The oxide has 8 O atoms beyond its formula for each interface. From interface 1 to 2, its planes of 8 cations have 16, 16, 16, 16, 16, 16, 16 and 16 O atoms before, between and after them. The learned potential PET-MAD annealed its faces from 2200 K, with springs that kept the electrode whole and the layers from mixing. r²SCAN took the lowest of 3 such stacks, tried 14 local disturbances on it (none of the last round lowered it by over 0.06 eV), and relaxed its atoms and period. It is one model, and a real interface has many structures.", "method": "Plane-wave PAW DFT, with waves that fade out about a cutoff of 510 eV and end at 561, a shifted 2×2×1 k-mesh and 0.2 eV of Gaussian smearing, extrapolated to none. The meta-GGA r²SCAN relaxed all the atoms. The screened hybrid HSE06, the meta-GGA LAK and the GGA PBEsol are single points on its structures. Each functional's last run had a search for lower electronic states, and a free spin unless a note says otherwise. A hybrid gives the oxide the widest gap of these, and is the least suited to the metal. The learned potential PET-MAD tried it in 14 voids of this region, and relaxed 26 more starts around the best. r²SCAN relaxed 5 of the resulting forms. Before r²SCAN's lowest form was chosen, another learned potential relaxed 64 distortions of the best so far, and r²SCAN relaxed 3 of the new forms that it gave. The lattice is the clean stack's. Every formation energy includes r²SCAN's step to a 4×4×1 mesh, which is +0.15 eV. The oxide's band edges are its bulk's in the same functional, lined up by the potential at its inner atoms. The cell is neutral, so any charge on the defect comes from the electrodes, whose Fermi level sets it. Every value is for this cell's 9.4 × 10¹³ defects per cm², with no correction to a lone defect. Inside the oxide that density favours smaller charges, lowers a positive defect's levels and raises a negative one's. No value has vibrations or temperature.", "known_errors": "Against 10 measured barriers for electrons, in stacks with stoichiometric interfaces, HSE06 was 1.34 eV off on average (42% of their size), mostly too low. That failed our check, as it did no better between like cases than predicting no change. Against 8 measured barriers for electrons, in stacks with oxidised interfaces, HSE06 was 0.80 eV off on average (25% of their size), mostly too low. That failed our check, as it did no better between like cases than predicting no change. A defect's shift of the barrier had the measured sign in 9 of 9 cases in HSE06, as a median over sites, though 7 of those medians were under 0.1 eV. No formation energy or size of a shift was checked. Where this model's barriers differ from a real gate's, a defect inside the oxide can take another charge there, and its energy differs by about its charge times that. In r²SCAN, doubling the cell's area (at one k-point) lowered the formation energies of charged defects inside the oxide by 0.07 to 0.21 eV in HfO₂ (four cases, averaging 3.5% of their mean size) and by 0.4 to 0.5 eV in SiO₂ (three, 23%). It moved two in amorphous Al₂O₃ by −0.1 and +0.7 eV, the second of which had rebuilt the small cell's glass, and two at an interface by up to 0.06 eV. A harder search, from other random starts, agreed within 0.02 eV in 22 of 23 sampled cases, and lowered one O vacancy in a glass by 1.4 eV (23%). Both used only PET-MAD. Further starts from another learned potential lowered 5 of 50 cases by over 0.1 eV, by a median of 0.4 eV (19%) and up to 4.8, and the method says whether this case had those. No search annealed, so a lower form can still be missed, above all in a glass.", "notes": ["It's only metastable here: a relaxation in which the atom left this region gave a lower formation energy, of about 1.23 eV in r²SCAN.", "The defect's forces on r²SCAN's structure reach 0.7 eV/Å in PBEsol, so a relaxation of its own would lower that energy."], "conventions": "A formation energy exchanges atoms with H₂ molecules. Edges and peaks count from the Fermi level, and the near atoms' places from the defect, with z rising through the oxide from interface 1 to 2. The barrier runs from the Fermi level to the oxide's conduction edge. The bands' shift fades towards a far electrode because the two are shorted. The barrier's shift follows that of the bands back to the nearer interface, and a positive one raises the electrode's effective work function.", "formation_energy_eV": {"HSE06": 2.05, "LAK": 2.24, "r²SCAN": 2.1, "PBEsol": 1.78}, "electron_barrier_of_the_clean_interface_eV": {"HSE06": 2.23, "LAK": 2.04, "r²SCAN": 1.93, "PBEsol": 1.68}, "shift_of_that_barrier_eV": {"HSE06": -0.05, "LAK": -0.03, "r²SCAN": -0.03, "PBEsol": -0.03}, "agreement_of_the_functionals": {"formation_energy": "the same sign in all, with a spread of 0.46 eV, or 23% of its mean size", "shift_of_the_barrier": "the same sign in all, with a spread of 0.02 eV"}, "relaxed_structure": {"r²SCAN": {"bonds_angstrom": {"H305": {"N60": 1.03, "Ti65": 1.97, "Ti72": 1.97, "Ti45": 2.01}}, "largest_move_of_a_host_atom_angstrom": {"within 5 Å": 0.2, "beyond": 0.08}, "near_atoms_angstrom": {"H305": [0.0, 0.0, 0.0], "N60": [0.63, 0.47, 0.67], "Ti65": [-1.58, 0.98, 0.66], "Ti72": [0.33, -1.84, 0.63], "Ti45": [0.66, 0.49, -1.83], "N33": [-1.41, 0.87, -1.46], "N61": [-1.73, -1.23, 0.62], "N42": [0.32, -1.64, -1.6], "Ti46": [-1.72, -1.22, -1.53], "Ti71": [2.72, 0.03, 0.57], "Ti64": [0.95, 2.63, 0.61], "Ti93": [0.65, 0.44, 2.88], "N41": [2.65, 0.05, -1.49], "N32": [0.94, 2.56, -1.58], "N69": [2.36, -2.09, 0.59], "N81": [-1.45, 0.87, 2.75], "N53": [-1.12, 2.97, 0.6]}}}, "other_minima_without_the_electronic_search": {"r²SCAN": [{"eV_higher": 0.14, "bonded_to": "three Ti and one N"}, {"eV_higher": 0.24, "bonded_to": "four Ti"}, {"eV_higher": 0.3, "bonded_to": "four Ti"}]}, "electrons": {"HSE06": {"oxide_edges_nearest_the_defect_in_the_clean_stack_eV": {"valence": -3.45, "conduction": 2.23}, "bader_charges": {"H305": 0.22, "N60": -1.63, "Ti65": 1.85, "Ti72": 1.79, "Ti45": 2.0}, "their_changes_from_the_clean_stack": {"N60": 0.23, "Ti65": -0.05, "Ti72": -0.04, "Ti45": -0.01}, "spin_on_the_near_atoms_muB": 0.02, "shift_of_the_oxide's_bands_eV_by_distance_from_that_interface": {"4 Å": -0.04, "8 Å": -0.04, "11 Å": -0.03, "14 Å": -0.03, "17 Å": -0.02}}, "LAK": {"oxide_edges_nearest_the_defect_in_the_clean_stack_eV": {"valence": -2.76, "conduction": 2.04}, "bader_charges": {"H305": 0.21, "N60": -1.62, "Ti65": 1.88, "Ti72": 1.82, "Ti45": 2.0}, "their_changes_from_the_clean_stack": {"N60": 0.26, "Ti65": -0.05, "Ti72": -0.04, "Ti45": -0.02}, "spin_on_the_near_atoms_muB": 0.0, "shift_of_the_oxide's_bands_eV_by_distance_from_that_interface": {"4 Å": -0.03, "8 Å": -0.03, "11 Å": -0.03, "14 Å": -0.02, "17 Å": -0.01}}, "r²SCAN": {"oxide_edges_nearest_the_defect_in_the_clean_stack_eV": {"valence": -2.65, "conduction": 1.93}, "bader_charges": {"H305": 0.21, "N60": -1.59, "Ti65": 1.82, "Ti72": 1.76, "Ti45": 1.94}, "their_changes_from_the_clean_stack": {"N60": 0.22, "Ti65": -0.04, "Ti72": -0.04, "Ti45": -0.01}, "spin_on_the_near_atoms_muB": 0.0, "shift_of_the_oxide's_bands_eV_by_distance_from_that_interface": {"4 Å": -0.02, "8 Å": -0.03, "11 Å": -0.03, "14 Å": -0.02, "17 Å": -0.01}}, "PBEsol": {"oxide_edges_nearest_the_defect_in_the_clean_stack_eV": {"valence": -2.3, "conduction": 1.68}, "bader_charges": {"H305": 0.23, "N60": -1.54, "Ti65": 1.71, "Ti72": 1.66, "Ti45": 1.84}, "their_changes_from_the_clean_stack": {"N60": 0.17, "Ti65": -0.04, "Ti72": -0.04, "Ti45": -0.01}, "spin_on_the_near_atoms_muB": 0.0, "shift_of_the_oxide's_bands_eV_by_distance_from_that_interface": {"4 Å": -0.02, "8 Å": -0.02, "11 Å": -0.02, "14 Å": -0.02, "17 Å": -0.01}}}, "run_times": ["survey of an interstitial's places with the learned potential PET-MAD (305 atoms): 67 s on 16 vCPUs (Intel Xeon).", "search of the defect's forms with the learned potential PET-MAD (305 atoms): 271 s on 16 vCPUs (AMD EPYC).", "relaxation with r²SCAN, 9 runs (304 to 305 atoms): 142 to 1,459 s each on 16 vCPUs (AMD EPYC, AMD EPYC 9755, Intel Xeon 6975P-C).", "single point with r²SCAN, 4 runs (304 to 305 atoms): 328 to 1,246 s each on 32 vCPUs (AMD EPYC, Intel Xeon).", "relaxations with a learned potential, and not DFT (305 atoms): 11 s on one shared H100.", "single point with HSE06 (304 atoms): 545 s on one H200.", "run in the DFT code that needed a larger machine (305 atoms): 8,219 s on 60 vCPUs (Intel Xeon).", "single point with HSE06 (305 atoms): 942 s on one H100.", "single point with LAK, 2 runs (304 to 305 atoms): 719 to 2,761 s each on 32 vCPUs (AMD EPYC, AMD EPYC 9755).", "single point with PBEsol, 2 runs (304 to 305 atoms): 434 to 730 s each on 32 vCPUs (AMD EPYC)."]}